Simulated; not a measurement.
{"formula": "ZrGeTe4", "space_group": "Cmc2_1", "property": "point defect", "of": {"defect": "O on Te's site", "site": ["Te", "4a", 0, 0.2217, 0.4233]}, "method": {"name": "r²SCAN+rVV10 supercell at one k-point, searched from several starting structures in PBEsol, corrected for its size, and set against HSE06's band edges", "program": "VASP 6.6.1, with our DFT code for the band edges and the permittivity, and pydefect 0.10.1 for the correction"}, "notes": ["Charges from +2 to −2 were calculated, in a supercell of 48 atoms whose images lie 10.1 Å apart. There, at one mean-value k-point, away from Γ, VASP relaxed 21 defect structures with PBEsol, and then, with r²SCAN+rVV10, the best at each charge that the defect held. A relaxation stops, often at its first step in the second functional, once it is predicted to gain under 4 meV more in the first or 8 meV in the second, and that gain is counted. One that runs out of steps may have up to 50 meV left. The size correction (after Kumagai and Oba) uses a static permittivity of 11 to 21 by axis. Of three sites it is on the one that is lowest at a charge of 0, by 0.45 and 0.55 eV in PBEsol. Its other charges were started only there, and on another site its levels may differ. Of the four sites that Te has, only three were calculated.", "O₂ is taken as no richer than at 1000 K and 1 bar, and all else is at 0 K.", "An electron that might trap itself beside it wasn't sought. Only the nearest neighbours are listed, so longer bonds may be left out."], "caution": "Some of these results are doubtful; see the notes after them.", "structure": {"cell": {"a": 4.007, "b": 16.194, "c": 11.078}, "sites": [["Zr", "4a", 0, 0.1529, 0], ["Ge", "4a", 0, 0.2716, 0.1911], ["Te", "4a", 0, 0.1208, 0.7264], ["Te", "4a", 0, 0.2217, 0.4233], ["Te", "4a", 0, 0.3994, 0.6859], ["Te", "4a", 0, 0.4815, 0.4698]], "relaxed_in": "r²SCAN+rVV10", "starting_structure": "a measured one from the Crystallography Open Database"}, "values": {"host_band_gap_eV": 0.75, "stable_charges": [0], "transition_levels": [], "formation_energy_with_fermi_level_at_valence_band_top_eV": {"0": 1.69}, "formation_energy_with_fermi_level_in_mid_gap_eV": 1.69, "growth_for_these_energies": {"favours_the_defect": "most", "chemical_potentials_from_elements_at_0_K_eV": {"O": -3.97, "Te": 0.0}, "in_equilibrium_with": ["elemental Te", "solid GeTe from Alexandria", "solid ZrO₂ from the Materials Project"]}}, "ground_state": {"method": "r²SCAN+rVV10", "program": "our DFT code", "energy_above_hull_meV_per_atom": 0, "magnetic_order": "none"}, "notes_on_the_results": {"notes": ["Aligned by the mean electrostatic potential, HSE06's valence-band top lies 0.15 eV below r²SCAN+rVV10's, and its conduction-band bottom 0.15 eV above r²SCAN+rVV10's, whose gap is 0.45 eV with the supercell's settings. These values leave out spin–orbit coupling, which narrows the ground state's gap by 0.09 eV. Unless it is said below, a deep level stays put while those edges move, so its depth changes by that edge's shift.", "The defect is neutral at every Fermi level, with no level in the gap.", "At a charge of 0, it has 2 Zr at 1.99 Å, where Te had 1 Ge at 2.70 Å and 2 Zr at 2.98 Å (of which 1 Ge is now 3.40 Å away), and lies 1.1 Å off the site.", "With the Fermi level at the valence-band top, the formation energy is 3.76 eV at a charge of +2. By these runs that charge is never stable, and in a larger cell the defect may not keep it.", "The remaining notes are on the crystal's structure and ground state.", "In r²SCAN+rVV10, a gap as narrow as this crystal's is often half the real one, or less."], "on_the_method": {"known_error": "This sort of defect wasn't checked systematically, but donors' levels deeper than 0.1 eV were 0.4 eV from measured ones on average, and anion vacancies' 0.6 eV; formation energies were 0.5 eV off for Schottky and Frenkel pairs, nearly all in halides, and a like calculation of neutral oxygen vacancies was 0.8 eV off."}}, "run_times": {"this_property": ["Our DFT code, r²SCAN single point, 2 runs (12 atoms): 9 s (24 k-points) and 18 s (120 k-points) on 4 vCPUs (AMD EPYC).", "Our DFT code, r²SCAN single point with band energies (12 atoms, 81 k-points, bands at 100 k-points): 24 s on 16 vCPUs (AMD EPYC).", "Our DFT code, r²SCAN single point with band energies (12 atoms, 81 k-points, bands at 18 k-points): 30 s on 4 vCPUs (AMD EPYC).", "Our DFT code, HSE06 single point with band energies (12 atoms, 81 k-points, bands at 4 k-points): 2.9 min on 32 vCPUs (AMD EPYC).", "Our DFT code, r²SCAN single point with band energies (12 atoms, 81 k-points, bands at 4 k-points): 23 s on 4 vCPUs (AMD EPYC).", "Our DFT code, r²SCAN DFPT Γ-point phonons, permittivity and Born charges with their ground state (12 atoms, 120 k-points, further k-points of its own for the field's response): 3.2 min on 16 vCPUs (AMD EPYC).", "pydefect, finite-size charge corrections, 16 runs: 2 s each on 4 vCPUs (AMD EPYC), summing to 32 s.", "Its runs, timed or not, include those on the perfect crystal, and any on an element, but not those behind its hull of competing phases."]}}